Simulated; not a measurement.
{"film": "amorphous Ga–Zn oxide (Ga:Zn = 1:1)", "defect": "one H in an oxygen vacancy", "method": "Plane-wave PAW DFT in VASP 6.6.1, with the potentials In_d, Ga_d_GW, Zn, O and H, at 450 eV, in a periodic amorphous cell of about 72 metal atoms, made self-consistent at the one k-point (¼, ¼, ¼). Each run begins with a rough one in PBEsol, which in a charged cell gives a BRMIX warning, as it starts from neutral atoms. Every run is a single point at a structure that r²SCAN relaxed in our DFT code, in a cell that a learned potential had quenched. A defect's structure is a minimum from a search about one site. It needn't be the lowest there, nor its charge the stable one. The cell has one defect for about 100 O, and a uniform background cancels any charge. Its O are matched to the perfect film's by the least movement, which also names any vacant site, and a distance from the defect is from the nearest of that site and its H. r²SCAN and LAK are meta-GGAs, and HSE06 is a screened hybrid. A quadrupole coupling, as NMR sees it, is C_Q = eQV_zz/h, where V_zz is the largest principal value in size of the electric field gradient at the nucleus, with the atoms at rest and no spin. η is that tensor's asymmetry, from 0 to 1, and near 1 the sign of C_Q means little. Q is 2.85783 for ²H, −25.58 for ¹⁷O, 772 for ¹¹⁵In, 107 for ⁷¹Ga and 122 for ⁶⁷Zn, in mb (Pyykkö, Mol. Phys. 116, 1328, 2018), the last good to 8%. The cores are frozen, so their polarisation is left out. The atoms described are any H, any hydroxyl's O, the nearest metal to any H on metal and, where electrons are trapped, the nearby metal or pair of metals whose spheres gain most s electrons in r²SCAN. Beside an H, those must also match the metals that hold the electrons in our DFT code. If that leaves no O or no metal, the most changed one is added, which is that within 4 Å whose 1s level the defect moves most, up or down. In, Ga and Zn count as bonded to O within 2.65, 2.35 and 2.5 Å, and to H within 2.45, 2.2 and 2.25, and H to O within 1.3.", "film's_making": "The film is modelled by 8 cubic, periodic and stoichiometric cells of 162 atoms, with no surface and no hydrogen of their own. A learned potential cooled each from a melt, at 10 K/ps from 1,900 to 700 K, at no pressure. r²SCAN relaxed the cells to zero pressure, though a cube keeps a shear stress of about 1 GPa, and aged them: it put a vacancy (neutral, and +2) or a proton at each O, or a hydride beside each metal atom, relaxed, undid that and relaxed again, and kept any form that was over 0.04 eV lower with no O–O or metal–metal bond. A wider search can still find lower ones. A sputtered or ALD film isn't made so, and its structure may differ.", "known_errors": "Against PySCF's r²SCAN with all electrons in 11 small molecules, the gradients at In, Ga and Zn were on average 10 to 12% too small with the usual potentials, and 2 to 4% with semicore ones, which free the next s and p shells. With either they were about 4% too small at O, and 3% too large at H. In four cells of amorphous InGaZnO₄, semicore potentials raised In's by 10%, Ga's by 9% and Zn's by 4%. No value here is corrected for that. In five defects' cells with the usual potentials, a cutoff of 600 eV or four k-points moved an element's in r²SCAN by under 1% on average. No larger cell was tried, and no second code has repeated a film.", "lab_check": "Against seven measured couplings of Zn, Ga and O in crystalline oxides and hydroxides, r²SCAN's median miss was 20%, which misses our bar of 15%, LAK's 20% and HSE06's 18%. r²SCAN's were 20 to 26% too small at three Ga, 43% at the one Zn, and up to 17% too large at three O. With semicore potentials, which we tried afterwards, its median miss was 18%. We found none at In or H, or in a film.", "series": "Quadrupole couplings: single H atoms in oxygen vacancies in amorphous Ga–Zn oxide (Ga:Zn = 1:1)", "cell": {"name": "cell 5, site 101", "atoms_with_no_defect": "Ga36 Zn36 O90", "side_Å": 12.7, "film's_density_g/cm³": 5.17}, "charge": "−1", "hydrogen_is": "H on metal", "metals_about_the_vacant_site_in_the_perfect_film": "Ga2Zn", "atoms_within_4_Å_of_the_defect_or_described_below,_by_their_numbers_in_this_cell,_xyz_in_Å": "the vacant site: -0.02 -0.65 0.46; H 161: 0.00 0.00 0.00; Ga 35: -1.37 0.18 -0.73; Ga 26: 0.22 0.13 1.97; Zn 70: 0.92 -2.15 1.73; O 93: 1.16 0.62 -2.14; O 156: -0.96 1.75 1.68; O 81: -1.54 -1.33 -1.86; O 119: -2.76 -0.08 0.47; O 149: -1.52 1.91 -1.46; Zn 63: 0.65 2.44 -1.69; O 96: 1.25 2.83 0.08; O 114: -0.88 -0.16 3.47; O 135: 1.73 1.13 2.46; Ga 18: -2.76 1.26 1.74; Zn 43: 2.76 1.98 0.97; Zn 71: 3.03 0.21 -1.82; O 120: 1.68 -3.70 1.07; Ga 23: -0.20 -2.14 -2.83; Ga 27: -0.09 3.35 1.20; O 131: 1.36 -2.76 -2.25; O 75: -0.34 -3.20 3.37", "about_this_form": ["Its H is bonded as at charge +1, and metals nearby trap the two further electrons. Except in Ga-rich films with no In, such forms nearly always lie over their site's form at +1 in HSE06, even with the Fermi level at the conduction edge."], "nuclei": [{"nucleus": "²H of atom 161", "is": "an H on metal", "neighbours_(and_how_many_O_each_metal_has)": "Ga at 1.56 Å (3 O), Ga at 1.99 Å (3 O); nearest O at 2.52 and 2.61 Å", "C_Q_MHz": {"r²SCAN": 0.077, "LAK": 0.081, "HSE06": 0.079}, "η": {"r²SCAN": 0.19, "LAK": 0.19, "HSE06": 0.2}}, {"nucleus": "¹⁷O of atom 156", "is": "the most changed O within 4 Å", "neighbours_(and_how_many_O_each_metal_has)": "Ga at 1.87 Å (4 O), Ga at 1.88 Å (4 O), Ga at 2.03 Å (3 O)", "from_the_defect_Å": 2.61, "in_the_perfect_film": "Ga at 1.89 Å (4 O), Ga at 1.89 Å (4 O), Ga at 1.89 Å (4 O)", "moved_from_there_Å": 0.13, "in_the_perfect_film_in_r²SCAN": {"C_Q_MHz": 4.73, "η": 0.26}, "C_Q_MHz": {"r²SCAN": 5.26, "LAK": 4.96, "HSE06": 5.39}, "η": {"r²SCAN": 0.27, "LAK": 0.26, "HSE06": 0.29}}, {"nucleus": "⁷¹Ga of atom 35", "is": "the nearest metal to an H on metal", "neighbours": "O at 1.86, 1.88 and 1.89 Å; H at 1.56 Å; nearest metal Ga at 3.03 Å", "from_the_defect_Å": 1.56, "in_the_perfect_film": "O at 1.86, 1.86, 1.88 and 1.89 Å; nearest metal Ga at 3.04 Å", "moved_from_there_Å": 0.11, "in_the_perfect_film_in_r²SCAN": {"C_Q_MHz": 12.5, "η": 0.97}, "C_Q_MHz": {"r²SCAN": -16.7, "LAK": -16.5, "HSE06": -17.0}, "η": {"r²SCAN": 0.67, "LAK": 0.68, "HSE06": 0.68}}, {"nucleus": "⁶⁷Zn of atom 70", "is": "a metal with a share of the trapped electrons", "neighbours": "O at 1.85 and 2.33 Å; nearest metal Ga at 2.40 Å", "from_the_defect_Å": 2.17, "in_the_perfect_film": "O at 1.90, 1.91 and 1.94 Å; nearest metal Zn at 2.83 Å", "moved_from_there_Å": 1.55, "s_electrons_gained_in_r²SCAN": 0.2, "in_the_perfect_film_in_r²SCAN": {"C_Q_MHz": 49.3, "η": 0.2}, "C_Q_MHz": {"r²SCAN": -54.0, "LAK": -54.0, "HSE06": -56.6}, "η": {"r²SCAN": 0.42, "LAK": 0.42, "HSE06": 0.39}}, {"nucleus": "⁷¹Ga of atom 26", "is": "a metal with a share of the trapped electrons", "neighbours": "O at 1.87, 1.88 and 2.03 Å; H at 1.99 Å; nearest metal Zn at 2.40 Å", "from_the_defect_Å": 1.72, "in_the_perfect_film": "O at 1.82, 1.82, 1.84 and 1.89 Å; nearest metal Ga at 3.03 Å", "moved_from_there_Å": 0.27, "s_electrons_gained_in_r²SCAN": 0.07, "in_the_perfect_film_in_r²SCAN": {"C_Q_MHz": 14.4, "η": 0.64}, "C_Q_MHz": {"r²SCAN": 20.6, "LAK": 20.9, "HSE06": 21.7}, "η": {"r²SCAN": 0.77, "LAK": 0.79, "HSE06": 0.78}}], "other_atoms_within_4_Å": {"columns": "the atom (and its neighbours), its distance from the defect in Å, C_Q in MHz in the perfect film in r²SCAN, the same here in r²SCAN, LAK and HSE06, and η here in r²SCAN", "rows": ["O 93 (Zn3) 2.51 2.61 3.62 3.46 3.70 0.58", "O 81 (Ga3) 2.75 5.40 5.43 5.03 5.69 0.37", "O 119 (Ga2Zn) 2.81 5.32 4.75 4.38 4.96 0.45", "O 149 (GaZn3) 2.84 -3.51 2.81 2.67 2.91 0.91", "Zn 63 (4 O) 3.04 29.4 29.5 30.2 30.3 0.24", "O 96 (GaZn2) 3.10 4.89 4.77 4.41 4.95 0.45", "O 114 (Ga2Zn) 3.17 5.23 4.50 4.20 4.64 0.49", "O 135 (Ga2Zn) 3.20 5.46 5.91 5.58 6.09 0.41", "Ga 18 (4 O) 3.50 -18.7 -15.8 -15.8 -16.3 0.59", "Zn 43 (4 O) 3.53 14.1 9.9 9.9 10.0 0.34", "Zn 71 (4 O) 3.53 -18.3 17.5 17.9 18.1 0.98", "O 120 (GaZn2) 3.54 -4.94 4.72 4.34 4.92 0.43", "Ga 23 (4 O) 3.55 -19.7 -21.7 -21.7 -22.7 0.48", "Ga 27 (4 O) 3.56 -14.6 -11.8 -11.7 -12.4 0.22", "O 131 (Ga2Zn) 3.70 5.69 5.74 5.38 5.91 0.20", "O 75 (GaZn3, was GaZn2) 3.88 3.96 2.67 2.52 2.80 0.22"]}, "run_times": ["r²SCAN ground state, with core levels and field gradients, in VASP, 2 runs (162 atoms): 355 to 818 s each on 16 vCPUs (AMD EPYC).", "LAK ground state, with core levels and field gradients, in VASP (162 atoms): 570 s on 16 vCPUs (Intel Xeon).", "HSE06 ground state, with core levels and field gradients, in VASP (162 atoms): 2,916 s on 16 vCPUs (AMD EPYC)."]}